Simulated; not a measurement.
{"formula": "Eu2AgSi3", "space_group": "Fddd", "property": "magnetic moments under pressure", "method": {"name": "r²SCAN, from cells of slightly less and more volume with the shape and atoms relaxed, at 0 K", "program": "dft", "known_error": "In our tests of r²SCAN on three strongly magnetic metals, the net moment's fall with pressure was within 12% of the measured one in two of them, but three times too small in YFe₂, and in 29 crystals whose d ln m/d ln V was 1 or more, another meta-GGA found no magnetic order in half, and typically differed by a factor of two in the rest."}, "notes": ["The remaining notes are on the crystal's structure and ground state.", "r²SCAN puts Eu's filled 4f levels too high, which narrows the gap of a compound of divalent Eu or closes it, and its volume can be 5% too small.", "r²SCAN can choose the wrong magnetic order in a metal."], "values": {"log_moment_slope_with_log_volume": 0.02, "hydrostatic_bulk_modulus_GPa": 62.7}, "structure": {"origin_choice": 2, "cell": {"a": 8.37, "b": 14.508, "c": 17.586}, "sites": [["Eu", "16g", 0.125, 0.125, 0.0006], ["Eu", "16g", 0.125, 0.125, 0.5017], ["Ag", "16f", 0.125, 0.2919, 0.125], ["Si", "16f", 0.125, 0.4631, 0.125], ["Si", "32h", 0.1172, 0.2941, 0.8773]], "relaxed_in": "r²SCAN", "starting_structure": "a measured one from the Crystallography Open Database"}, "ground_state": {"method": "r²SCAN", "program": "dft", "energy_above_hull_meV_per_atom": 0, "magnetic_order": "ferromagnetic"}, "notes_on_the_results": {"notes": ["With 2% less and more volume (steps of 0.02 in ln V), and the shape and atoms relaxed, in the same magnetic order, the pressure changes by +1.31 and −1.20 GPa, which is a bulk modulus of 62.7 GPa. Each 1% of volume changes a by 0.22%, b by 0.22% and c by 0.57%.", "The integral of the spin density's size, which is 2.38 μB per atom, changes by −0.04% when squeezed and by +0.04% when stretched, so d ln m/d ln V is 0.02. The net moment changes by −0.004 and +0.004 μB per formula unit."]}, "run_times": {"this_property": ["r²SCAN relaxation in a fixed cell, 6 runs (24 atoms, 192 k-points, spin-polarised): from 66 s (1 step) to 3.2 min (4 steps) on 16 vCPUs (AMD EPYC), summing to 10 min."]}}